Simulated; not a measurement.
{"formula": "CsSn", "space_group": "I4_1/acd", "property": "elastic stiffness", "method": {"name": "r²SCAN, from the stresses under strains of about 1% with the atoms relaxed, at 0 K", "program": "dft", "known_error": "In our tests of r²SCAN on semiconductors and insulators without moments, the bulk modulus was typically 6% from the measured one (167 crystals), and the shear modulus 4%, mostly too high (57)."}, "notes": ["The constants are the independent ones, in Voigt's notation, with x along a and y in the plane of a and b.", "The first three moduli are a polycrystal's, as Hill's means of Reuss's and Voigt's bounds, and they give the sound speeds and the Debye temperature. The hydrostatic bulk modulus is a single crystal's, in the limit of zero pressure. The minimum conductivity is Cahill's estimate of what vibrations alone would carry in the same solid fully disordered, at high temperature, and isn't the crystal's.", "An elastically stable crystal can still have unstable vibrations.", "The values leave out spin–orbit coupling."], "values": {"bulk_modulus_GPa": 11.9, "shear_modulus_GPa": 6.8, "young_modulus_GPa": 17.1, "poisson_ratio": 0.26, "elastically_stable": true, "elastic_constants_GPa": {"C11": 18.5, "C12": 9.1, "C13": 7.2, "C33": 23.0, "C44": 7.0, "C66": 8.4}, "density_g_per_cm3": 4.44, "hydrostatic_bulk_modulus_GPa": 11.9, "bulk_modulus_bounds_GPa": [11.9, 11.9], "shear_modulus_bounds_GPa": [6.7, 6.9], "universal_anisotropy_index": 0.18, "bulk_over_shear_modulus": 1.75, "young_moduli_along_x_y_z_GPa": [13.4, 13.4, 19.2], "linear_compressibilities_along_x_y_z_per_TPa": [29.7, 29.7, 24.9], "longitudinal_sound_speed_km_per_s": 2.17, "transverse_sound_speed_km_per_s": 1.24, "mean_sound_speed_km_per_s": 1.38, "debye_temperature_K": 113, "minimum_lattice_thermal_conductivity_W_per_m_K": 0.2}, "structure": {"origin_choice": 2, "cell": {"a": 12.257, "c": 20.059}, "sites": [["Cs", "16e", 0.1425, 0, 0.25], ["Cs", "16f", 0.1197, 0.3697, 0.125], ["Sn", "32g", 0.0623, 0.1466, 0.427]], "relaxed_in": "r²SCAN", "starting_structure": "a measured one from the Crystallography Open Database"}, "ground_state": {"method": "r²SCAN", "program": "dft", "energy_above_hull_meV_per_atom": 0, "magnetic_order": "none"}, "notes_on_the_results": {"notes": ["The remaining notes are on the crystal's structure and ground state.", "At its size, the gap in r²SCAN is typically 20 to 40% too narrow, by our tests, and can be under half the real one."]}, "run_times": {"this_property": ["r²SCAN relaxation in a fixed cell for the elastic constants (32 atoms, 32 k-points, 4 steps): 5 s on one H100 GPU.", "r²SCAN relaxation in a fixed cell for the elastic constants (32 atoms, 32 k-points, 4 steps): 43 s on 16 vCPUs (AMD EPYC 9R45).", "r²SCAN relaxation in a fixed cell for the elastic constants, 3 runs (32 atoms, 32 k-points, 3 steps): 55 s to 2.5 min each on 4 vCPUs, summing to 5.8 min.", "Together these used 34 vCPU-minutes and 5 s of an H100."]}}